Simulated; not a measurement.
{"formula": "CaSb3", "space_group": "P-1", "property": "relaxed structure and formation energy", "method": {"name": "r²SCAN+rVV10", "program": "dft"}, "notes": ["A learned potential took the relaxation's first steps, and DFT finished it. No distortion of lower symmetry was looked for, except any that an order of spins or orbitals brings, so the crystal may be unstable against one.", "The values with spin–orbit coupling rest on a further run, with no atom moved. All the others leave it out.", "The hull is built from a list of measured and predicted phases of these elements, in the same method. Most of those were relaxed by a learned potential and then loosely by DFT, which in a few left the potential's cell as it was.", "A label such as Sb1 counts that element's sites, in the structure's order.", "The formation energy is relative to fcc Ca and rhombohedral Sb."], "caution": "Some of these results are doubtful; see the notes after them.", "values": {"formation_energy_eV_per_atom": -0.534, "energy_above_hull_meV_per_atom": 15, "cohesive_energy_eV_per_atom": 3.18, "band_gap_eV": 0.0, "states_at_fermi_level_per_eV_per_atom": 0.05, "unenhanced_sommerfeld_coefficient_mJ_per_K2_per_mol_of_atoms": 0.11, "density_g_per_cm3": 5.65, "volume_Å3_per_atom": 29.8, "magnetic_order": "none", "formation_energy_with_spin_orbit_eV_per_atom": -0.534, "band_gap_with_spin_orbit_eV": 0.0, "states_at_fermi_level_with_spin_orbit_per_eV_per_atom": 0.05, "dimensions_of_bonding": 3, "is_polar": false, "nearest_neighbours_Å": {"Sb–Sb": 2.83, "Ca–Sb": 3.26}, "neighbours": {"Ca": "9 Sb at 3.26 to 3.79 Å [1 more Sb at 4.06 Å]", "Sb1": "2 Sb at 2.85 and 2.87 Å (98° apart) and 3 Ca (1 at 3.26, 1 at 3.38 and 1 at 3.50 Å)", "Sb2": "3 Sb (1 at 2.83 and 2 at 2.85 Å) and 2 Ca at 3.34 and 3.79 Å [2 more Sb at 3.56 to 3.60 Å]", "Sb3": "2 Sb at 2.85 and 2.87 Å (92° apart) and 4 Ca at 3.31 to 3.43 Å"}, "lowest_mixture_of_other_formulas": [{"formula": "CaSb2", "space_group": "P2_1/m", "share_of_atoms": 0.75, "formation_energy_eV_per_atom": -0.732}, {"formula": "Sb", "share_of_atoms": 0.25}], "energy_above_that_mixture_meV_per_atom": 15}, "structure": {"cell": {"a": 6.346, "b": 6.401, "c": 6.418, "alpha": 81.65, "beta": 70.11, "gamma": 77.24}, "sites": [["Ca", "2i", 0.1638, 0.1987, 0.0858], ["Sb", "2i", 0.2582, 0.0779, 0.5622], ["Sb", "2i", 0.264, 0.5262, 0.5307], ["Sb", "2i", 0.3067, 0.6666, 0.0788]], "relaxed_in": "r²SCAN+rVV10", "before_relaxation": {"source": "a calculated one, made by putting other elements into a structure from the Materials Project or the Crystallography Open Database and relaxing it with the learned potential PET-OMat", "space_group": "P-1", "cell": {"a": 6.39, "b": 6.448, "c": 6.457, "alpha": 81.73, "beta": 70.63, "gamma": 77.16}, "sites": [["Ca", "2i", 0.1699, 0.1987, 0.0841], ["Sb", "2i", 0.256, 0.0733, 0.5629], ["Sb", "2i", 0.259, 0.5238, 0.5364], ["Sb", "2i", 0.3031, 0.6654, 0.0808]]}}, "notes_on_the_results": {"notes": ["The states at the Fermi level are averaged over about 0.1 eV. Its bands overlap so little that this average may be what gives it most of them, so they and the Sommerfeld coefficient are only rough.", "Learned potentials relaxed some other structures of this formula and put them higher, and DFT didn't calculate them, so one may still be lower. The nearest are in space groups C2/m and Pm-3m, and are estimated to lie about 10 and 130 meV per atom higher.", "The relaxed crystal is itself among the listed phases, one built by analogy with a form of CaAs₃.", "No moments survive from a start with parallel spins.", "It has no gap, as the valence and conduction bands overlap, by at least 0.13 eV.", "With spin–orbit coupling it has no gap, as the valence and conduction bands overlap by at least 0.13 eV. Without it there is none, as they overlap by at least 0.13 eV. The two overlaps come from different k-points, so a change in them needn't all be the coupling's.", "Its bands, in r²SCAN+rVV10, touch or overlap only slightly, and that functional can close a real gap."], "on_the_method": {"known_error": "On compounds with a large volume per atom in our tests, it missed measured formation enthalpies by 0.06 eV per atom and volumes by 1.7% on average. Its competing phases and elements may have used any of our builds. Put on one zero, their energies agreed within 0.13 meV per atom in nine of ten, but about one magnetic run in fifty ended in another state."}}, "run_times": {"relaxation_and_ground_state": ["The learned potential PET-MAD, first guess at the structure, which DFT may not use (8 atoms): 16 s on 4 vCPUs (AMD EPYC).", "r²SCAN+rVV10 single point (8 atoms, 45 k-points, spin-polarised): 24 s on 4 vCPUs (Intel Xeon).", "r²SCAN+rVV10 single point, 3 runs (8 atoms): from 8 s (144 k-points, light settings) to 20 s (420 k-points) on 16 vCPUs (Intel Xeon), summing to 41 s.", "r²SCAN+rVV10 relaxation (8 atoms, 175 k-points, 7 steps): 27 s on 16 vCPUs (Intel Xeon).", "r²SCAN+rVV10 single point with band energies, 3 runs (8 atoms, 210 k-points): from 10 s (bands at 45 k-points) to 32 s (bands at 514 k-points) on 16 vCPUs (Intel Xeon), summing to 53 s.", "r²SCAN+rVV10 single point with density of states (8 atoms, 80 k-points, 640-point k-mesh for the density of states): 18 s on 16 vCPUs (Intel Xeon).", "r²SCAN+rVV10+SOC single point with density of states (8 atoms, 80 k-points, 640-point k-mesh for the density of states): 92 s on 16 vCPUs (Intel Xeon).", "r²SCAN+rVV10+SOC single point with band energies (8 atoms, 80 k-points, bands at 14 k-points): 17 s on 16 vCPUs (Intel Xeon).", "Together these used 69 vCPU-minutes."]}}